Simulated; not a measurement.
{"series": "Permittivity and gap: anatase TiO₂ with n times 2 Al for Ti and 1 Mo for Ti, in the lowest arrangement found, stress-free", "what_changes": "the share", "about": "These values are gathered from the members' own records, and the series may have further members that aren't given here. A pair of members is compared in the methods that have both. The methods disagree on it if two put it in opposite orders, each by more than any stated margin, and it's otherwise too close to tell if one is within that margin. Signs are counted likewise. A percentage is null where the mean size is within the margin. Agreement between methods doesn't show that they're right.", "quantities": [{"quantity": "1000 over the mean static permittivity", "methods_and_checks": [{"for": ["n = 0"], "about": "DFT in VASP at 0 K, in small ordered cells, from structures that the learned potential PET-MAD proposed. Each functional has its own relaxations. A ferroelectric cell's permittivity is that of one frozen domain. So a dopant or strain that makes it more polar can lower it here, and yet raise it at room temperature, by bringing the Curie point nearer. No such permittivity has a check against measurements. Of the checks against measurements that bear on such cells, r²SCAN+rVV10 passed 1 and missed 2, as the members' records say."}, {"for": ["n = 1 in 16 formula units, Ti₁₃Al₂MoO₃₂", "n = 1 in 8 formula units, Ti₅Al₂MoO₁₆"], "about": "DFT in VASP at 0 K, in small ordered cells, from structures that the learned potential PET-MAD proposed. Each functional has its own relaxations. A ferroelectric cell's permittivity is that of one frozen domain. So a dopant or strain that makes it more polar can lower it here, and yet raise it at room temperature, by bringing the Curie point nearer. No such permittivity has a check against measurements. Of the checks against measurements that bear on such cells, r²SCAN+rVV10 passed 1 and missed 3, as the members' records say. It missed the check of changes with doping and alloying. A doped cell is one arrangement in one shape of cell, either of which can decide the sign of a change."}], "members": [{"member": "n = 0", "r²SCAN+rVV10": 21.0, "PBEsol": 19.3, "LDA": 22.4}, {"member": "n = 1 in 16 formula units, Ti₁₃Al₂MoO₃₂", "note": "As the cell repeats, its added Al and Mo atoms form endless sheets of sites under 4 Å apart.", "r²SCAN+rVV10": 26.4, "PBEsol": 24.7, "LDA": 28.1}, {"member": "n = 1 in 8 formula units, Ti₅Al₂MoO₁₆", "note": "As the cell repeats, its added Al and Mo atoms form endless sheets of sites under 4 Å apart. By formal charges, its ions' shifts give a polarisation in µC/cm² of 1.7 in r²SCAN+rVV10, 1.9 in PBEsol and 1.8 in the LDA.", "r²SCAN+rVV10": 31.1, "PBEsol": 29.3, "LDA": 33.5}], "agreement": {"margin": 0.4, "all methods": {"on_each_member's_sign": {"agree": 3, "disagree": 0}, "on_each_pair's_order": {"agree": 3, "disagree": 0}}, "PBEsol against r²SCAN+rVV10": {"on_each_member's_sign": {"agree": 3, "disagree": 0}, "on_each_pair's_order": {"agree": 3, "disagree": 0}, "mean_difference": -1.73, "mean_absolute_difference_as_percent_of_the_mean_size": 6.6, "mean_absolute_difference_in_changes_between_members_as_percent_of_their_mean_size": 1.0}, "LDA against r²SCAN+rVV10": {"on_each_member's_sign": {"agree": 3, "disagree": 0}, "on_each_pair's_order": {"agree": 3, "disagree": 0}, "mean_difference": 1.83, "mean_absolute_difference_as_percent_of_the_mean_size": 7.0, "mean_absolute_difference_in_changes_between_members_as_percent_of_their_mean_size": 9.9}}}, {"quantity": "the permittivity between fields of ±1 MV/cm along the most polarisable axis", "methods_and_checks": [{"for": ["n = 0"], "about": "DFT in VASP at 0 K, in small ordered cells, from structures that the learned potential PET-MAD proposed. Each functional has its own relaxations. Of the checks against measurements that bear on such cells, r²SCAN+rVV10 passed none and missed 1, as the members' records say."}, {"for": ["n = 1 in 16 formula units, Ti₁₃Al₂MoO₃₂", "n = 1 in 8 formula units, Ti₅Al₂MoO₁₆"], "about": "DFT in VASP at 0 K, in small ordered cells, from structures that the learned potential PET-MAD proposed. Each functional has its own relaxations. Of the checks against measurements that bear on such cells, r²SCAN+rVV10 passed none and missed 1, as the members' records say. A doped cell is one arrangement in one shape of cell, either of which can decide the sign of a change."}], "members": [{"member": "n = 0", "r²SCAN+rVV10": 57.3, "PBEsol": 62.6, "LDA": 53.1}, {"member": "n = 1 in 16 formula units, Ti₁₃Al₂MoO₃₂", "note": "As the cell repeats, its added Al and Mo atoms form endless sheets of sites under 4 Å apart.", "r²SCAN+rVV10": 43.7, "PBEsol": 47.1, "LDA": 40.6}, {"member": "n = 1 in 8 formula units, Ti₅Al₂MoO₁₆", "note": "As the cell repeats, its added Al and Mo atoms form endless sheets of sites under 4 Å apart.", "r²SCAN+rVV10": 38.5, "PBEsol": 41.1, "LDA": 34.5}], "agreement": {"margin": 1.6, "all methods": {"on_each_member's_sign": {"agree": 3, "disagree": 0}, "on_each_pair's_order": {"agree": 3, "disagree": 0}}, "PBEsol against r²SCAN+rVV10": {"on_each_member's_sign": {"agree": 3, "disagree": 0}, "on_each_pair's_order": {"agree": 3, "disagree": 0}, "mean_difference": 3.77, "mean_absolute_difference_as_percent_of_the_mean_size": 8.1, "mean_absolute_difference_in_changes_between_members_as_percent_of_their_mean_size": 14.4}, "LDA against r²SCAN+rVV10": {"on_each_member's_sign": {"agree": 3, "disagree": 0}, "on_each_pair's_order": {"agree": 3, "disagree": 0}, "mean_difference": -3.77, "mean_absolute_difference_as_percent_of_the_mean_size": 8.1, "mean_absolute_difference_in_changes_between_members_as_percent_of_their_mean_size": 5.9}}}, {"quantity": "the gap, in eV", "methods_and_checks": [{"for": ["n = 0"], "about": "DFT in VASP at 0 K, in small ordered cells, from structures that the learned potential PET-MAD proposed. Each functional has its own relaxations, but for the hybrids and any G₀W₀, which are on the r²SCAN+rVV10 structures. Of the checks against measurements that bear on such cells, HSE06 passed 1 and missed none, as the members' records say."}, {"for": ["n = 1 in 16 formula units, Ti₁₃Al₂MoO₃₂", "n = 1 in 8 formula units, Ti₅Al₂MoO₁₆"], "about": "DFT in VASP at 0 K, in small ordered cells, from structures that the learned potential PET-MAD proposed. Each functional has its own relaxations, but for the hybrids and any G₀W₀, which are on the r²SCAN+rVV10 structures. Of the checks against measurements that bear on such cells, HSE06 passed 1 and missed none, as the members' records say. A doped cell is one arrangement in one shape of cell, either of which can decide the sign of a change."}], "members": [{"member": "n = 0", "r²SCAN+rVV10": 2.55, "PBEsol": 2.14, "LDA": 2.11, "HSE06": 3.69, "dielectric-dependent hybrid": 3.5, "G₀W₀": 3.91}, {"member": "n = 1 in 16 formula units, Ti₁₃Al₂MoO₃₂", "note": "As the cell repeats, its added Al and Mo atoms form endless sheets of sites under 4 Å apart.", "r²SCAN+rVV10": 2.48, "PBEsol": 2.1, "LDA": 2.05, "HSE06": 3.61, "dielectric-dependent hybrid": 3.52}, {"member": "n = 1 in 8 formula units, Ti₅Al₂MoO₁₆", "note": "As the cell repeats, its added Al and Mo atoms form endless sheets of sites under 4 Å apart.", "r²SCAN+rVV10": 2.39, "PBEsol": 2.08, "LDA": 2.03, "HSE06": 3.42, "dielectric-dependent hybrid": 3.5}], "agreement": {"margin": 0.02, "all methods": {"on_each_member's_sign": {"agree": 3, "disagree": 0}, "on_each_pair's_order": {"agree": 0, "disagree": 0, "too_close_to_tell": 3}}, "PBEsol against r²SCAN+rVV10": {"on_each_member's_sign": {"agree": 3, "disagree": 0}, "on_each_pair's_order": {"agree": 2, "disagree": 0, "too_close_to_tell": 1}, "mean_difference": -0.367, "mean_absolute_difference_as_percent_of_the_mean_size": 14.8, "mean_absolute_difference_in_changes_between_members_as_percent_of_their_mean_size": 62.5}, "LDA against r²SCAN+rVV10": {"on_each_member's_sign": {"agree": 3, "disagree": 0}, "on_each_pair's_order": {"agree": 2, "disagree": 0, "too_close_to_tell": 1}, "mean_difference": -0.41, "mean_absolute_difference_as_percent_of_the_mean_size": 16.6, "mean_absolute_difference_in_changes_between_members_as_percent_of_their_mean_size": 50.0}, "HSE06 against r²SCAN+rVV10": {"on_each_member's_sign": {"agree": 3, "disagree": 0}, "on_each_pair's_order": {"agree": 3, "disagree": 0}, "mean_difference": 1.1, "mean_absolute_difference_as_percent_of_the_mean_size": 44.5, "mean_absolute_difference_in_changes_between_members_as_percent_of_their_mean_size": 68.8}, "dielectric-dependent hybrid against r²SCAN+rVV10": {"on_each_member's_sign": {"agree": 3, "disagree": 0}, "on_each_pair's_order": {"agree": 0, "disagree": 0, "too_close_to_tell": 3}, "mean_difference": 1.03, "mean_absolute_difference_as_percent_of_the_mean_size": 41.8, "mean_absolute_difference_in_changes_between_members_as_percent_of_their_mean_size": 100.0}}}]}